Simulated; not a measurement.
{"formula": "LaNbGe", "space_group": "P4/nmm", "property": "plasma frequency and Fermi velocity", "method": {"name": "r²SCAN", "program": "The DFT code and BoltzTraP2 26.3.1", "known_error": "In our tests on 28 metals, its plasma frequencies missed the measured ones by 13% in the median and were mostly too high, most of all in the magnets Fe and FeSn, at 1.7 and 2.6 times the measured."}, "notes": ["BoltzTraP2 interpolated the bands from 354 irreducible k-points. The sums over the Fermi surface are at 300 K, without spin–orbit coupling. The plasma frequency is Drude's, unscreened. All electrons are taken to have one mean free path λ, which isn't calculated. Correlations that make electrons heavier are left out.", "These are the figures of the magnetic order that is given, and can change much with that order.", "The remaining notes are on the crystal's structure and ground state.", "r²SCAN can give a metal moments that are too large, or that the real one lacks, and can choose the wrong order."], "caution": "The crystal's structure or ground state is in some doubt; see the notes after the results.", "structure": {"origin_choice": 2, "cell": {"a": 4.096, "c": 8.527}, "sites": [["La", "2c", 0.25, 0.25, 0.3509], ["Nb", "2a", 0.75, 0.25, 0], ["Ge", "2c", 0.25, 0.25, 0.7823]], "relaxed_in": "r²SCAN", "starting_structure": "a calculated one from the Alexandria database"}, "values": {"plasma_frequency_eV": 3.41, "rms_fermi_velocity_1e5_m_per_s": 4.72, "resistivity_times_mean_free_path_1e-16_ohm_m2": 22.1, "lowest_plasma_frequency_eV": 1.72, "highest_plasma_frequency_eV": 3.99, "resistivity_times_mean_free_path_along_best_axis_1e-16_ohm_m2": 16.2, "resistivity_times_mean_free_path_along_worst_axis_1e-16_ohm_m2": 81.0, "spin_polarisation_of_current_percent": 24}, "ground_state": {"method": "r²SCAN", "program": "dft", "energy_above_hull_meV_per_atom": 39, "magnetic_order": "ferromagnetic", "kind_of_order_is_decided_in_this_method": false}, "notes_on_the_results": {"notes": ["The plasma frequency is 3.99 eV in the ab plane and 1.72 along c, with a root mean square of 3.41.", "The resistivity times λ is 16.2 × 10⁻¹⁶ Ω m² in the ab plane and 81.0 along c, with a harmonic mean of 22.1.", "The mean plasma frequency is 2.68 eV for the majority spin and 2.10 eV for the minority spin, which add in squares. In these sums the two spins have 0.35 and 0.12 states per eV and atom, with root-mean-square velocities of 4.31 and 5.73 × 10⁵ m/s. With one relaxation time, the current's spin polarisation is 24%, in favour of the majority spin.", "The remaining notes are on the crystal's structure and ground state.", "The magnetic order is undecided, since a rougher run with opposed spins, which are slight within the atomic spheres, ended near or below parallel spins and wasn't followed up."]}, "run_times": {"this_property": ["r²SCAN single point with band energies (6 atoms, 576 k-points, bands at 65 k-points, spin-polarised): 22 s on 4 vCPUs (AMD EPYC).", "r²SCAN single point with band energies, 4 runs (6 atoms, 576 k-points, spin-polarised): from 16 s (bands at 147 k-points) to 23 s (bands at 320 k-points) on 16 vCPUs (AMD EPYC), summing to 76 s.", "BoltzTraP2, band interpolation and Boltzmann transport, 3 runs (6 atoms, 10 bands): from 5 s (65 irreducible k-points) to 8 s (354 irreducible k-points) on 4 vCPUs (AMD EPYC), summing to 18 s.", "Together these used 23 vCPU-minutes."]}}